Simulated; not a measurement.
{"formula": "Sr5Bi2Te2S6", "space_group": "P-3m1", "property": "Seebeck coefficient against doping and temperature", "of": {"carriers": "electrons"}, "method": {"name": "Boltzmann equation at a constant relaxation time, on HSE06's bands with spin–orbit coupling, as our own script fitted them to its levels and r²SCAN's", "program": "The DFT code and BoltzTraP2 26.3.1", "known_error": "In our tests on 16 doped crystals with gaps under 1 eV in r²SCAN, it missed 66 measured coefficients by 20 μV/K in the median, and nine in ten by under 70. Our checks add no k-points between the lines that a note describes, so a value can occasionally be off by several times what they show, above all where many bands cross near an edge, as in a supercell."}, "notes": ["Each mass is that of one parabolic band with as many electrons and the same conductivity or Seebeck coefficient. Those are of the electrons alone, and count the undoped crystal's own among them.", "While one sign of carrier conducts, the coefficient depends on how the relaxation time changes with energy, and not on its length. The second set of values has scattering in proportion to the density of states, which in doped crystals missed measurements by more, nearly always falling short, and sometimes had the wrong sign.", "The highest power factor is sought among the dopings of 10¹⁷ to 10²¹ per cm³ that give the coefficient the carriers' own sign, and leave the Fermi level within 0.5 eV of the gap.", "Doping only moves the Fermi level in the static crystal's bands, which is crude at 10²¹ per cm³. Phonon drag and polarons are left out, and whether the crystal can be so doped or so heated isn't calculated.", "The remaining notes are on the crystal's structure and ground state.", "The ground state's two gaps alone don't show whether spin–orbit coupling has inverted the bands.", "Without spin–orbit coupling, the gap in r²SCAN+rVV10 of a compound of Pb, Bi or Po can be far wider than the real one, as it is in PbTe and Bi₂Te₃.", "With spin–orbit coupling a gap in r²SCAN+rVV10 is usually too narrow, unless the bands are inverted, so it needn't be nearer the real one than the gap without."], "caution": "Some of these results are doubtful; see the notes after them.", "structure": {"cell": {"a": 4.259, "c": 27.577}, "sites": [["Sr", "1a", 0, 0, 0], ["Sr", "2d", "1/3", "2/3", 0.1258], ["Sr", "2d", "1/3", "2/3", 0.7483], ["Bi", "2c", 0, 0, 0.3782], ["Te", "2d", "1/3", "2/3", 0.5577], ["S", "2c", 0, 0, 0.1887], ["S", "2d", "1/3", "2/3", 0.3132], ["S", "2d", "1/3", "2/3", 0.9371]], "relaxed_in": "r²SCAN+rVV10", "starting_structure": "a calculated one, made by putting other elements into a structure from the Materials Project or the Crystallography Open Database and relaxing it with the learned potential PET-OMat"}, "values": {"net_doping_per_cm3": [1e+18, 1e+19, 1e+20, 1e+21], "seebeck_coefficient_microvolt_per_K": {"300 K": [-298, -106, -35, null], "600 K": [-360, -167, -61, null], "900 K": [-336, -220, -92, null]}, "seebeck_coefficient_with_scattering_by_density_of_states_microvolt_per_K": {"300 K": [-288, -92, 30, null], "600 K": [-337, -137, 27, null], "900 K": [-333, -170, 5, null]}, "seebeck_coefficient_by_axis_microvolt_per_K": {"a": {"300 K": [-298, -106, -35, null], "600 K": [-360, -167, -61, null], "900 K": [-336, -220, -92, null]}, "c": {"300 K": [null, null, null, null], "600 K": [null, null, null, null], "900 K": [null, null, null, null]}}, "conductivity_over_relaxation_time_1e18_per_ohm_m_s": {"300 K": [0.15, 1.4, 6.4, null], "600 K": [0.13, 1.2, 6.2, null], "900 K": [0.14, 0.98, 5.8, null]}, "conductivity_over_relaxation_time_by_axis_1e18_per_ohm_m_s": {"a": {"300 K": [0.23, 2.1, 9.6, null], "600 K": [0.19, 1.8, 9.3, null], "900 K": [0.21, 1.5, 8.7, null]}, "c": {"300 K": [null, null, null, null], "600 K": [null, null, null, null], "900 K": [null, null, null, null]}}, "undoped_seebeck_coefficient_microvolt_per_K": {"300 K": -568, "600 K": -335, "900 K": -246}, "undoped_seebeck_coefficient_with_scattering_by_density_of_states_microvolt_per_K": {"300 K": -905, "600 K": -502, "900 K": -347}, "undoped_seebeck_coefficient_by_axis_microvolt_per_K": {"a": {"300 K": -568, "600 K": -336, "900 K": -246}, "c": {"300 K": null, "600 K": null, "900 K": null}}, "undoped_conductivity_over_relaxation_time_1e18_per_ohm_m_s": {"300 K": 1.1e-05, "600 K": 0.0079, "900 K": 0.081}, "undoped_conductivity_over_relaxation_time_by_axis_1e18_per_ohm_m_s": {"a": {"300 K": 1.7e-05, "600 K": 0.012, "900 K": 0.12}, "c": {"300 K": null, "600 K": null, "900 K": null}}, "undoped_carriers_of_each_sign_per_cm3": {"300 K": 56000000000000.0, "600 K": 4.8e+16, "900 K": 6.1e+17}, "fermi_level_above_the_conduction_band_bottom_eV": {"300 K": [-0.04, 0.05, 0.3, null], "600 K": [-0.12, 0.03, 0.28, null], "900 K": [-0.2, -0.03, 0.25, null]}, "conductivity_mass_in_electron_masses": {"300 K": [0.19, 0.2, 0.44, null], "600 K": [0.22, 0.24, 0.45, null], "900 K": [0.27, 0.29, 0.49, null]}, "seebeck_mass_in_electron_masses": {"300 K": [0.22, 0.18, 0.25, null], "600 K": [0.18, 0.17, 0.22, null], "900 K": [0.18, 0.18, 0.23, null]}, "highest_power_factor_over_relaxation_time_1e10_W_per_m_K2_s": {"300 K": 1.9, "600 K": 3.4, "900 K": 5.2}, "doping_at_that_power_factor_per_cm3": {"300 K": 4e+18, "600 K": 9e+18, "900 K": 2e+19}, "seebeck_coefficient_at_that_power_factor_microvolt_per_K": {"300 K": -174, "600 K": -177, "900 K": -161}, "gap_of_these_bands_eV": 0.61}, "ground_state": {"method": "r²SCAN+rVV10", "program": "dft", "energy_above_hull_meV_per_atom": 9, "magnetic_order": "none"}, "notes_on_the_results": {"notes": ["The bands are r²SCAN's, corrected by a fit to HSE06's own levels at 23 k-points. Near the edges the fit misses a point that is left out of it by about 1 meV, on average.", "The bands have a gap of 0.61 eV, against a gap of 0.48 eV in r²SCAN with spin–orbit coupling. HSE06 was made self-consistent on a thin k-mesh, which can widen a narrow gap by about 0.05 eV.", "The sums count the calculated bands' states within 1.2 eV of the band edges, with BoltzTraP2's limit on the Fermi function's argument (fd._FD_XMAX) set to 60. For the second set, our script finds the mean squared velocity at each energy in bins of 0.005 meV, on up to eight randomly shifted k-meshes.", "BoltzTraP2 interpolated the bands from 150 k-points that symmetry leaves distinct, and misses further points near the edges by about 3 meV. The crystal's lattice planes lie up to 27.6 Å apart, so each k-point near a band edge was put on a line of 16 across the zone, at right angles to those planes. As a check, the sums were repeated with lines of half as many, and with a Fourier series that is smoother from one line to the next, each time with other random shifts. That changes the given tables of Seebeck coefficients and conductivities by 4% or less, with a coefficient's size taken as at least 86 μV/K and at most 500. Any that it changes by over 5%, or doesn't give, is null, as is an axis's coefficient wherever its conductivity is. So is any mass or power factor that rests on one, or itself changes by over 10%, or whose best doping isn't settled. The values along an axis are null wherever it conducts under 2% as well as the best, since the fit's errors of a few meV can exceed the bands' own dispersion along it.", "The undoped crystal's own electrons and holes change the coefficient by 10 μV/K or more up to 10¹⁸ per cm³ at 900 K, and the second set's often at heavier doping and lower temperature too. Those values hang on the gap, and on giving electrons and holes the same relaxation time.", "The undoped values hang on the gap, and the coefficient above all on the assumption that electrons and holes have the same relaxation time. At 300 and 600 K they hold only for a perfect crystal, since a real one's defects can outnumber so few carriers.", "A Seebeck coefficient is also null where the Fermi level would lie over 0.5 eV beyond the gap, which wasn't calculated.", "The values without an axis are for grains of all orientations side by side. It can conduct under 5% as well along c as it does at best, so the coefficient there is of little use, and a few carriers of the other sign can set it."]}, "run_times": {"this_property": ["r²SCAN single point, 2 runs (15 atoms): 8 s (27 k-points) and 19 s (144 k-points) on 4 vCPUs (AMD EPYC).", "r²SCAN single point with band energies, 2 runs (15 atoms, 27 k-points): 11 s (bands at 6 k-points) and 18 s (bands at 26 k-points) on 4 vCPUs (AMD EPYC).", "r²SCAN+SOC single point with band energies, 4 runs (15 atoms, 27 k-points): from 6 s (bands at 4 k-points) to 28 s (bands at 27 k-points) on 16 vCPUs, summing to 61 s.", "Gaussian-process model of a hybrid's correction to the bands, 3 runs: 1 s each on 4 vCPUs (AMD EPYC), summing to 3 s.", "HSE06+SOC single point with band energies, 3 runs (15 atoms, 16 k-points, light settings): from 37 s (bands at 1 k-point) to 2.2 min (bands at 9 k-points) on 32 vCPUs (Intel Xeon), summing to 4.6 min.", "r²SCAN+SOC single point with band energies, 2 runs (15 atoms, 27 k-points): 60 s (bands at 64 k-points) and 67 s (bands at 65 k-points) on 16 vCPUs (Intel Xeon).", "BoltzTraP2, band interpolation and Boltzmann transport, 3 runs (15 atoms, 5 bands): from 5 s (82 irreducible k-points) to 23 s (150 irreducible k-points) on 4 vCPUs (AMD EPYC), summing to 49 s.", "Together these used 3.4 vCPU-hours."]}}